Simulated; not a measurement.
{"formula": "TlZn4Sb3O12", "space_group": "R3", "property": "refractive index and optical absorption", "method": {"name": "r²SCAN by independent particles, moved to HSE06's gap, without excitons, local fields, phonons or spin–orbit coupling", "program": "dft", "known_error": "In our tests on 54 crystals with direct gaps over 1.2 eV, it missed the refractive index measured below the gap by 3% on average, while Abbe numbers were about a quarter too high, and absorption near the edge was often only half the measured."}, "notes": ["If p, d or f levels of Tl and Sb form a band edge, spin–orbit coupling mixes them, which can brighten a weak or forbidden transition, though not one that parity forbids.", "The onsets share the error of HSE06's gap. In our tests on 31 oxides and halides of Zn, Cd, Ga, In, Ge, Sn or Sb, HSE06's gap was nearly always narrower than the measured one, by 0.55 eV on average.", "Coordinates of k are in the reciprocal axes of the conventional cell.", "The remaining notes are on the crystal's structure and ground state.", "The gap of an oxide of Zn, Cd, In or tetravalent Sn in r²SCAN is often half the real one."], "structure": {"cell": {"a": 10.926, "c": 7.347}, "sites": [["Tl", "3a", 0, 0, -0.0004], ["Zn", "3a", 0, 0, 0.4755], ["Zn", "9b", 0.117, 0.3651, 0.8755], ["Sb", "9b", 0.016, 0.5719, 0.122], ["O", "9b", 0.0155, 0.608, 0.6243], ["O", "9b", 0.0547, 0.1819, 0.3249], ["O", "9b", 0.1246, 0.3882, 0.6092], ["O", "9b", 0.1784, 0.6937, 0.2904]], "relaxed_in": "r²SCAN", "starting_structure": "a guess, made by putting other elements into another crystal's structure, and relaxing or resizing it with learned potentials"}, "values": {"refractive_index_at_long_wavelengths": 1.98, "electronic_permittivity": 3.94, "refractive_index_at_589_nm": 2.04, "refractive_index_at_589_nm_by_polarisation": {"across c": 2.04, "along c": 2.03}, "birefringence_at_long_wavelengths": 0.004, "birefringence_at_589_nm": 0.004, "abbe_number": 25, "onset_of_direct_absorption_at_1_per_μm_eV": 3.99, "onset_above_band_gap_eV": 0.69, "onset_of_direct_absorption_at_10_per_μm_eV": 3.99, "direct_absorption_at_589_nm_per_μm": 0, "efficiency_of_an_ideal_solar_cell_0.5_μm_thick_by_direct_absorption_percent": 0.0}, "ground_state": {"method": "r²SCAN", "program": "dft", "energy_above_hull_meV_per_atom": 0, "magnetic_order": "none"}, "notes_on_the_results": {"notes": ["Every transition is moved up by 0.90 eV, which makes the least direct gap 3.99 eV, as in HSE06. The band gap in HSE06 is 3.30 eV, and without phonons nothing is absorbed between the two.", "The transition across r²SCAN's least direct gap, at a point near k = (0.22, 0.02, 0.16), is weak: its Kane energy 2|p|²/m is 0.90 eV, as a mean over polarisations (0.78 across c and 1.1 along c). The first transition at that point whose mean Kane energy is 1 eV or more lies 0.55 eV higher. But absorption is strong just above that gap, so the transition across the least direct gap doesn't describe the edge.", "Up to 11 eV, the mean ε₂, smoothed by 0.1 eV, has peaks of 1.8 at 4.5 eV, 2.2 at 6.0 eV and 3.3 at 6.7 eV."]}, "run_times": {"this_property": ["HSE06 single point with band energies (20 atoms, 54 k-points, bands at 4 k-points): 36 s on 16 vCPUs (AMD EPYC).", "r²SCAN single point with independent-particle optics (20 atoms, 4×4×4 k-mesh, 146 bands, k·p interpolation between the k-points): 60 s on 4 vCPUs (Intel Xeon).", "r²SCAN single point with independent-particle optics (20 atoms, 4×4×4 k-mesh, 1 k-point for the optics, 31 empty bands): 34 s on 4 vCPUs (Intel Xeon).", "Together these used 16 vCPU-minutes."]}}